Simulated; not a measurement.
{"formula": "VCo2Al3", "space_group": "P4/mmm", "property": "magnetic ground state among collinear orders", "method": {"name": "r²SCAN", "program": "dft", "known_error": "On metals of V to Ni other than oxides and halides in our tests, it told rightly whether a magnet has a net moment or is an antiferromagnet in 82 of 96, made strong magnets' net moments 14% too large on average, and gave moments to 13 of 22 that have no magnetic order. Its competing phases and elements may have used any of our builds. Put on one zero, their energies agreed within 0.13 meV per atom in nine of ten, but about one magnetic run in fifty ended in another state."}, "notes": ["The moments are spins alone, and a site's is that within a sphere whose radius is about 0.4 of its atom's shortest bond.", "r²SCAN puts the magnetic metals Cr, Fe and Co too low in energy beside many of their compounds, so one that has been made can seem unstable, most of all where that element is among its competing phases.", "Plain r²SCAN's moments in the antiferromagnetic metals that we tested were about right where the measured ones are large, but 1 to 2 μB too high where those are about 2 μB or less. Plain r²SCAN also gives moments, small or large, to many metals that have no magnetic order."], "caution": "Some of these results are doubtful; see the notes after them.", "structure": {"cell": {"a": 2.759, "c": 9.885}, "sites": [["V", "1a", 0, 0, 0], ["Co", "2g", 0, 0, 0.3495], ["Al", "1d", 0.5, 0.5, 0.5], ["Al", "2h", 0.5, 0.5, 0.2009]], "relaxed_in": "r²SCAN", "starting_structure": "a calculated one from the Alexandria database"}, "values": {"magnetic_order": "antiferromagnetic", "kind_of_order_is_decided_in_this_method": true, "net_moment_μB_per_formula_unit": 0.0, "site_moments_μB": {"V": [1.69, -1.69], "Co": [0.71, -0.71]}, "list_of_orders": [{"order": "the ground state's order (spins opposed in all of the V–V pairs at 2.76 Å and all of the Co–Co pairs at 2.76 Å)", "energy_meV_per_magnetic_atom": -54}, {"order": "spins opposed in all of the V–V pairs at 2.76 Å (1.3 μB on V and no moment on Co)", "energy_meV_per_magnetic_atom": -8.3}, {"order": "no moments", "energy_meV_per_magnetic_atom": 0}]}, "ground_state": {"method": "r²SCAN", "program": "dft", "energy_above_hull_meV_per_atom": 19}, "notes_on_the_results": {"notes": ["By their coarse meshes of k-points, the list's energies can be several meV off.", "Spins are opposed in all of the Co–Co pairs at 2.76 Å and in all of the V–V pairs at 2.76 Å. The spins form alternating (110) layers, 2.0 Å apart.", "This is the lowest state found from 22 collinear starts. The list's distances and energies, per V or Co atom, are from rougher runs with fewer k-points, on one structure close to the final one. With the two compared states relaxed and with the full k-points, this state lies 28 meV per V or Co atom below parallel spins."]}}